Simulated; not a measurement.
{"material": "amorphous Ti₀.₉Al₀.₁O₁.₉₅ on monolayer MoS₂", "family": "amorphous insulators on monolayer channels", "design": {"channel": "MoS2", "host": "Ti", "guest": "Al", "share": 0.1, "nitrogen": 0}, "what": "one periodic stack of amorphous Ti₀.₉Al₀.₁O₁.₉₅ and monolayer MoS₂, with two interfaces", "formula": "Al4Mo12Ti36H8O82S24", "method": "A stack is periodic, with one perfect trigonal prismatic sheet of 12 formula units between the two faces of a film of the insulator. The film was melted and quenched alone by the learned potential PET-MAD, with every mass set to 25 u, and four hydrogens on each face, which extra anions balance (two H₂O in an oxide). Restraints kept it within 21 Å, the anions apart, and each hydrogen on an anion near its face. That potential, with D3's dispersion, laid the sheet on the film and set the stack's height. Then r²SCAN+rVV10 relaxed its atoms for up to about eight steps at Γ, and r²SCAN at one other k-point lined up the sheet and the film's middle by the potentials at their atoms. The insulator's edges are medians over 6 cells of the glass alone, which PET-MAD quenched and r²SCAN relaxed. They are from PBE0 with 1/ε∞ of exact exchange, in one snapshot of PET-MAD's zero-point and 300 K vibrations. The sheet is cut from the 2H crystal, as r²SCAN+rVV10 relaxes that. Its edges are the free sheet's in HSE06, each moved as spin–orbit coupling moves r²SCAN's. The code is our DFT code, but for the crystal, the spin–orbit shifts and the glass's ε∞, which are VASP's.", "check_against_measurements": {"summary": "This method failed its check, against 20 barriers for holes by photoemission on MoS₂ and WS₂ of one or more layers. A change of insulator was 1.31 eV off (root mean square), where 0.5 was allowed and predicting no change gives 1.28. The values were 1.0 eV off, and the worst, one each of TiO₂ and ZnO, 2.5 eV. Three changes of channel on silica were 0.95 eV off, against 0.57. Six conduction edges by internal photoemission were from 0.4 eV too low to 1.4 eV too high. These figures are from before hydrogen was tethered to the anions in the melt. The channel's gap, which the barrier for electrons subtracts, is unchecked, as are the density, the permittivity and the bonds.", "properties": {}}, "caveats": ["The barriers rest on the dipoles of the film's faces, which the potential and the assumed amount of hydrogen set, and the standard errors leave that out. The potential feels no long-range field, and nothing keeps a film unpolarised. So a stack's barriers are for the film's middle, between faces whose own can differ by 2 eV. An insulator that is grown on a sheet may meet it quite differently, and its screening of the sheet's gap isn't included.", "A stack has a gap if r²SCAN gives it over 0.3 eV at its one k-point. The others are averaged in, and the mean is unsound if they are the majority.", "By our own rule, a cell is partly crystallised if its cations' strongest Bragg peak is over half a perfect crystal's. Glassy ones have 0.15 to 0.4 of it, and some lie between.", "The hybrid's gaps of these glasses can miss those of real films by about 2 eV either way. Silica's is 9.9 eV against a measured 8.9 (Afanas'ev and Stesmans, 2000).", "The quick quench leaves defects in some films, such as molecules of water, or silicon with under four anions."], "against_photoemission": "This very pair wasn't compared. In the check's TiO₂ on monolayer MoS₂, the barrier for holes is within 0.1 eV of one group's measured value. In the check's TiO₂ on multilayer MoS₂, the barrier for holes is 2.49 eV above one group's measured value. Those two groups' measurements conflict by about 2.5 eV, once the calculated change with thickness is allowed for. This design may miss by another amount.", "this_stack": {"electron_barrier_ev": 0.299, "hole_barrier_ev": 2.368, "r2scan_gap_at_one_k_point_ev": 1.376}, "mean_of_all_stacks": {"electron_barrier_ev": 0.378, "hole_barrier_ev": 2.288, "percent_with_a_gap": 100.0}, "partly_crystallised": false, "strongest_bragg_peak_of_the_cations": 0.213, "closest_pair_across_without_hydrogen": {"atoms": "S–O", "angstrom": 2.85}, "hydrogens_on_no_anion": 0, "quench_ps": 15.0, "structure_from_learned_potential": {"lattice_angstrom": [[11.0, 0.0, 0.0], [-5.5, 9.526, 0.0], [0.0, 0.0, 24.039]], "sites_fractional": [["Mo", 0.1441, 0.6605, 0.051], ["S", 0.8105, 0.328, 0.9861], ["S", 0.8106, 0.3284, 0.1155], ["Mo", 0.311, 0.9952, 0.05], ["S", 0.9775, 0.6605, 0.9868], ["S", 0.9772, 0.6621, 0.1149], ["Mo", 0.1442, 0.1622, 0.0495], ["S", 0.8102, 0.8284, 0.9863], ["S", 0.8118, 0.8288, 0.1153], ["Mo", 0.3093, 0.4932, 0.0515], ["S", 0.9764, 0.1619, 0.9855], ["S", 0.9781, 0.162, 0.115], ["Mo", 0.4773, 0.8284, 0.0515], ["S", 0.144, 0.4941, 0.9863], ["S", 0.1426, 0.4941, 0.1159], ["Mo", 0.478, 0.3285, 0.0507], ["S", 0.1445, 0.995, 0.9846], ["S", 0.1422, 0.995, 0.1129], ["Mo", 0.6439, 0.6606, 0.0513], ["S", 0.3123, 0.3296, 0.9857], ["S", 0.3105, 0.3267, 0.1155], ["Mo", 0.8105, 0.9952, 0.0508], ["S", 0.4751, 0.6602, 0.9878], ["S", 0.4772, 0.6615, 0.1162], ["Mo", 0.6443, 0.162, 0.0508], ["S", 0.3111, 0.8272, 0.9862], ["S", 0.3098, 0.8288, 0.1155], ["Mo", 0.8099, 0.4938, 0.0508], ["S", 0.4786, 0.1628, 0.9857], ["S", 0.4772, 0.162, 0.1152], ["Mo", 0.9772, 0.8281, 0.0498], ["S", 0.6441, 0.4949, 0.986], ["S", 0.6441, 0.4944, 0.1156], ["Mo", 0.9768, 0.3283, 0.0507], ["S", 0.6434, 0.9947, 0.9864], ["S", 0.6446, 0.996, 0.1157], ["O", 0.9637, 0.4496, 0.6967], ["O", 0.6682, 0.4844, 0.5642], ["O", 0.1735, 0.4043, 0.5582], ["O", 0.2572, 0.9927, 0.3336], ["O", 0.4329, 0.9633, 0.2602], ["Ti", 0.6141, 0.7384, 0.7242], ["Ti", 0.5027, 0.2426, 0.4222], ["Al", 0.0114, 0.2018, 0.3301], ["O", 0.5525, 0.1278, 0.361], ["Ti", 0.983, 0.6398, 0.6931], ["O", 0.1418, 0.1306, 0.5167], ["Ti", 0.6446, 0.3936, 0.7789], ["O", 0.2156, 0.0038, 0.2209], ["O", 0.5794, 0.6244, 0.3523], ["O", 0.7325, 0.5411, 0.8321], ["Ti", 0.3516, 0.3714, 0.8143], ["O", 0.8788, 0.7374, 0.5456], ["O", 0.5332, 0.3901, 0.7125], ["Ti", 0.0568, 0.1806, 0.7903], ["O", 0.5267, 0.8169, 0.4524], ["O", 0.4852, 0.3291, 0.8227], ["O", 0.7853, 0.7792, 0.7612], ["O", 0.9405, 0.3718, 0.4314], ["Ti", 0.4919, 0.4037, 0.5489], ["O", 0.6271, 0.8532, 0.5599], ["O", 0.8129, 0.3693, 0.8041], ["O", 0.6057, 0.844, 0.7851], ["O", 0.9747, 0.075, 0.7225], ["Ti", 0.4495, 0.6727, 0.8241], ["O", 0.9365, 0.0121, 0.6057], ["O", 0.3544, 0.7196, 0.5884], ["O", 0.6883, 0.6426, 0.449], ["O", 0.4955, 0.9748, 0.6327], ["O", 0.366, 0.1261, 0.6796], ["Ti", 0.5106, 0.1009, 0.6996], ["Ti", 0.8745, 0.687, 0.8005], ["O", 0.8452, 0.9154, 0.4727], ["O", 0.0391, 0.7087, 0.7606], ["O", 0.8416, 0.5137, 0.6308], ["Ti", 0.8608, 0.067, 0.6704], ["Ti", 0.2194, 0.1016, 0.2811], ["Ti", 0.3394, 0.2757, 0.6803], ["O", 0.9356, 0.2338, 0.6197], ["Ti", 0.2591, 0.0319, 0.5205], ["O", 0.897, 0.8191, 0.8526], ["O", 0.1919, 0.2216, 0.6298], ["O", 0.3393, 0.5312, 0.4063], ["O", 0.5011, 0.3784, 0.3725], ["O", 0.1633, 0.929, 0.5904], ["Ti", 0.3093, 0.5762, 0.5385], ["O", 0.2443, 0.6304, 0.4804], ["O", 0.8121, 0.4174, 0.3545], ["O", 0.0013, 0.6222, 0.8577], ["O", 0.6579, 0.0938, 0.5302], ["O", 0.8901, 0.0632, 0.8292], ["O", 0.7962, 0.1895, 0.7029], ["O", 0.6666, 0.2774, 0.4503], ["Ti", 0.3125, 0.7611, 0.7264], ["O", 0.8792, 0.5676, 0.4735], ["Al", 0.2346, 0.7967, 0.5941], ["Ti", 0.8238, 0.2524, 0.4916], ["O", 0.9494, 0.7787, 0.663], ["O", 0.1931, 0.2268, 0.8434], ["O", 0.8361, 0.1656, 0.3268], ["O", 0.1236, 0.5934, 0.3828], ["Ti", 0.5085, 0.452, 0.2972], ["Ti", 0.753, 0.2196, 0.3775], ["O", 0.3626, 0.2786, 0.2769], ["O", 0.1053, 0.8785, 0.4819], ["O", 0.0749, 0.6547, 0.566], ["Ti", 0.8697, 0.7411, 0.4659], ["O", 0.64, 0.2379, 0.6325], ["Ti", 0.9778, 0.8716, 0.6016], ["Ti", 0.3532, 0.7282, 0.4206], ["Ti", 0.4079, 0.9563, 0.3361], ["O", 0.4406, 0.7292, 0.6886], ["Ti", 0.9406, 0.5423, 0.4013], ["Al", 0.5288, 0.83, 0.6244], ["O", 0.652, 0.6553, 0.6611], ["O", 0.4685, 0.5772, 0.2578], ["O", 0.2571, 0.2929, 0.7436], ["O", 0.6734, 0.8823, 0.2711], ["Ti", 0.5267, 0.099, 0.5742], ["Ti", 0.5072, 0.522, 0.4256], ["O", 0.37, 0.5136, 0.8636], ["O", 0.4293, 0.1967, 0.5521], ["O", 0.0594, 0.2306, 0.4049], ["O", 0.6186, 0.7696, 0.8776], ["Ti", 0.1496, 0.9093, 0.4072], ["O", 0.3075, 0.8636, 0.4061], ["Ti", 0.7791, 0.8794, 0.8263], ["O", 0.4843, 0.5784, 0.7686], ["O", 0.059, 0.1031, 0.29], ["Ti", 0.6794, 0.9339, 0.4952], ["O", 0.336, 0.09, 0.4464], ["O", 0.4276, 0.787, 0.3405], ["Ti", 0.013, 0.0905, 0.4594], ["O", 0.1219, 0.3859, 0.323], ["Ti", 0.8943, 0.5618, 0.5531], ["O", 0.3585, 0.9401, 0.5427], ["O", 0.0691, 0.0147, 0.4017], ["O", 0.4505, 0.4113, 0.6225], ["O", 0.6888, 0.9052, 0.6706], ["O", 0.9363, 0.1778, 0.5097], ["O", 0.2991, 0.6847, 0.7955], ["O", 0.1846, 0.7377, 0.6675], ["O", 0.784, 0.5466, 0.7271], ["Ti", 0.1407, 0.4332, 0.393], ["Ti", 0.6549, 0.4997, 0.6553], ["Al", 0.8974, 0.3257, 0.7523], ["O", 0.8567, 0.3683, 0.5531], ["O", 0.4735, 0.3643, 0.4688], ["O", 0.6012, 0.2151, 0.7545], ["Ti", 0.8395, 0.3296, 0.6384], ["O", 0.4094, 0.9407, 0.7405], ["Ti", 0.5374, 0.7247, 0.3038], ["O", 0.4504, 0.5445, 0.5161], ["O", 0.6661, 0.467, 0.2713], ["O", 0.9734, 0.7368, 0.3956], ["O", 0.0382, 0.3287, 0.7845], ["Ti", 0.0766, 0.2185, 0.5779], ["O", 0.7492, 0.1001, 0.4334], ["H", 0.7259, 0.4482, 0.2961], ["H", 0.7379, 0.9742, 0.2863], ["H", 0.2898, 0.9803, 0.219], ["H", 0.5019, 0.9468, 0.2423], ["H", 0.0041, 0.6435, 0.897], ["H", 0.6267, 0.7095, 0.9047], ["H", 0.0965, 0.6587, 0.8443], ["H", 0.8748, 0.4393, 0.8307]]}, "structure_after_r2scan": {"lattice_angstrom": [[11.0, 0.0, 0.0], [-5.5, 9.526, 0.0], [0.0, 0.0, 24.039]], "sites_fractional": [["Mo", 0.1047, 0.6784, 0.0523], ["S", 0.7709, 0.3453, 0.987], ["S", 0.7707, 0.3455, 0.1172], ["Mo", 0.2707, 0.0124, 0.0519], ["S", 0.9379, 0.6788, 0.9877], ["S", 0.9378, 0.6788, 0.117], ["Mo", 0.1043, 0.1789, 0.0517], ["S", 0.7724, 0.8466, 0.9882], ["S", 0.7721, 0.8458, 0.1175], ["Mo", 0.2708, 0.5115, 0.0527], ["S", 0.9373, 0.1789, 0.987], ["S", 0.9384, 0.1793, 0.1172], ["Mo", 0.438, 0.8456, 0.0525], ["S", 0.1049, 0.5118, 0.9873], ["S", 0.104, 0.5117, 0.1175], ["Mo", 0.4377, 0.3456, 0.0521], ["S", 0.1046, 0.0126, 0.9864], ["S", 0.1033, 0.0127, 0.1162], ["Mo", 0.6046, 0.6788, 0.0527], ["S", 0.2713, 0.3459, 0.9872], ["S", 0.2708, 0.3443, 0.1174], ["Mo", 0.7714, 0.0126, 0.0526], ["S", 0.4365, 0.6781, 0.9882], ["S", 0.4378, 0.6789, 0.1177], ["Mo", 0.6044, 0.1789, 0.052], ["S", 0.2716, 0.8454, 0.9873], ["S", 0.2709, 0.8457, 0.1169], ["Mo", 0.7706, 0.5117, 0.0521], ["S", 0.4378, 0.1791, 0.987], ["S", 0.4378, 0.1788, 0.1169], ["Mo", 0.9385, 0.8462, 0.052], ["S", 0.6042, 0.5125, 0.9871], ["S", 0.6043, 0.5118, 0.1174], ["Mo", 0.9375, 0.3455, 0.0522], ["S", 0.6047, 0.0118, 0.9874], ["S", 0.6047, 0.0127, 0.1175], ["O", 0.9765, 0.4461, 0.698], ["O", 0.6807, 0.4788, 0.5635], ["O", 0.1891, 0.3997, 0.5565], ["O", 0.2685, 0.9901, 0.3322], ["O", 0.4487, 0.9636, 0.2591], ["Ti", 0.6257, 0.7339, 0.7243], ["Ti", 0.5143, 0.2402, 0.4222], ["Al", 0.024, 0.1975, 0.3297], ["O", 0.5625, 0.1225, 0.3613], ["Ti", 0.9917, 0.6351, 0.6952], ["O", 0.1525, 0.1255, 0.5164], ["Ti", 0.6534, 0.3866, 0.7778], ["O", 0.2342, 0.0095, 0.2179], ["O", 0.5925, 0.6261, 0.3516], ["O", 0.7353, 0.532, 0.8314], ["Ti", 0.3524, 0.3494, 0.8142], ["O", 0.8923, 0.7326, 0.5454], ["O", 0.5439, 0.3834, 0.7111], ["Ti", 0.0576, 0.1636, 0.7906], ["O", 0.5395, 0.8129, 0.4516], ["O", 0.491, 0.3133, 0.8204], ["O", 0.7957, 0.7746, 0.7628], ["O", 0.9536, 0.3694, 0.4319], ["Ti", 0.5043, 0.4011, 0.5481], ["O", 0.6406, 0.8509, 0.5591], ["O", 0.8241, 0.3654, 0.8047], ["O", 0.6093, 0.8336, 0.7845], ["O", 0.9861, 0.0656, 0.7217], ["Ti", 0.4516, 0.6554, 0.8218], ["O", 0.9472, 0.0085, 0.6047], ["O", 0.3671, 0.7166, 0.5875], ["O", 0.7036, 0.6381, 0.4481], ["O", 0.5067, 0.97, 0.6321], ["O", 0.3744, 0.1188, 0.6785], ["Ti", 0.5191, 0.0942, 0.699], ["Ti", 0.8813, 0.6817, 0.8035], ["O", 0.8567, 0.9109, 0.4723], ["O", 0.0444, 0.7069, 0.7624], ["O", 0.8561, 0.5105, 0.6306], ["Ti", 0.8737, 0.0633, 0.6698], ["Ti", 0.2322, 0.1001, 0.2794], ["Ti", 0.351, 0.2711, 0.6797], ["O", 0.9498, 0.2316, 0.6192], ["Ti", 0.2715, 0.027, 0.5204], ["O", 0.8941, 0.8065, 0.857], ["O", 0.2035, 0.2154, 0.6291], ["O", 0.3523, 0.5272, 0.4051], ["O", 0.5254, 0.3831, 0.3732], ["O", 0.1733, 0.9229, 0.5896], ["Ti", 0.3241, 0.5735, 0.5376], ["O", 0.258, 0.6256, 0.4794], ["O", 0.8249, 0.4108, 0.3544], ["O", 0.008, 0.6255, 0.8621], ["O", 0.6691, 0.0905, 0.5295], ["O", 0.8898, 0.0502, 0.8285], ["O", 0.8129, 0.1873, 0.7031], ["O", 0.6783, 0.2737, 0.4502], ["Ti", 0.3266, 0.7541, 0.7241], ["O", 0.8946, 0.5645, 0.4731], ["Al", 0.2458, 0.7917, 0.594], ["Ti", 0.8362, 0.2503, 0.4908], ["O", 0.9613, 0.7739, 0.6629], ["O", 0.1954, 0.1985, 0.8412], ["O", 0.8483, 0.1601, 0.3273], ["O", 0.1377, 0.5901, 0.3824], ["Ti", 0.5245, 0.4523, 0.2977], ["Ti", 0.7633, 0.2146, 0.3764], ["O", 0.3769, 0.2766, 0.2808], ["O", 0.1158, 0.8753, 0.4809], ["O", 0.0891, 0.6501, 0.5643], ["Ti", 0.8869, 0.7388, 0.4656], ["O", 0.6535, 0.2334, 0.632], ["Ti", 0.9886, 0.8673, 0.6016], ["Ti", 0.3657, 0.7255, 0.4194], ["Ti", 0.4185, 0.9529, 0.3344], ["O", 0.4541, 0.722, 0.6862], ["Ti", 0.9548, 0.5389, 0.4007], ["Al", 0.5427, 0.827, 0.6234], ["O", 0.6662, 0.6516, 0.6603], ["O", 0.4797, 0.5724, 0.2577], ["O", 0.2665, 0.2874, 0.7424], ["O", 0.684, 0.8807, 0.2695], ["Ti", 0.5401, 0.0969, 0.5741], ["Ti", 0.5228, 0.5219, 0.4257], ["O", 0.3688, 0.4937, 0.86], ["O", 0.4413, 0.1921, 0.5511], ["O", 0.0728, 0.2275, 0.4044], ["O", 0.6115, 0.7525, 0.8772], ["Ti", 0.1622, 0.9082, 0.406], ["O", 0.3178, 0.8594, 0.4049], ["Ti", 0.7781, 0.8662, 0.8285], ["O", 0.4967, 0.5714, 0.766], ["O", 0.0716, 0.0998, 0.2889], ["Ti", 0.6929, 0.9317, 0.494], ["O", 0.345, 0.0855, 0.4455], ["O", 0.4379, 0.783, 0.3397], ["Ti", 0.0242, 0.0863, 0.4591], ["O", 0.133, 0.3819, 0.3223], ["Ti", 0.908, 0.557, 0.5529], ["O", 0.3698, 0.9357, 0.5425], ["O", 0.0749, 0.0072, 0.4002], ["O", 0.4622, 0.4064, 0.6213], ["O", 0.7016, 0.9019, 0.6703], ["O", 0.947, 0.1727, 0.5091], ["O", 0.3044, 0.671, 0.7917], ["O", 0.195, 0.7323, 0.6675], ["O", 0.793, 0.5386, 0.726], ["Ti", 0.1544, 0.4297, 0.3921], ["Ti", 0.6674, 0.4955, 0.6545], ["Al", 0.9108, 0.3219, 0.7537], ["O", 0.8686, 0.3638, 0.5532], ["O", 0.4792, 0.3578, 0.4682], ["O", 0.6157, 0.2103, 0.7525], ["Ti", 0.8533, 0.3261, 0.639], ["O", 0.4219, 0.934, 0.7398], ["Ti", 0.5491, 0.7225, 0.3023], ["O", 0.467, 0.5447, 0.5148], ["O", 0.6822, 0.4695, 0.2702], ["O", 0.9876, 0.7324, 0.3953], ["O", 0.0477, 0.3172, 0.7861], ["Ti", 0.0893, 0.2144, 0.577], ["O", 0.7607, 0.096, 0.4335], ["H", 0.7413, 0.4482, 0.2941], ["H", 0.7528, 0.9722, 0.2838], ["H", 0.3108, 0.9889, 0.217], ["H", 0.5168, 0.951, 0.2382], ["H", 0.0122, 0.6664, 0.8983], ["H", 0.6178, 0.6977, 0.9073], ["H", 0.1026, 0.6575, 0.8487], ["H", 0.8728, 0.4189, 0.8374]]}, "definitions": "The barrier for holes is the channel's valence edge less the insulator's, and that for electrons is the insulator's conduction edge less the channel's. By our own rule, the glass's valence edge passes over one filled level for every 20 anions, which in oxides usually puts it 0.2 to 0.7 eV under the highest, and with nitrogen can put it further. Its conduction edge passes over up to as many empty levels that are spread over fewer than ten atoms.", "run_times": ["r²SCAN and HSE06 on the channel in our DFT code, 2 runs (3 to 12 atoms): 8 to 30 s each on 16 vCPUs (AMD EPYC, Intel Xeon).", "melt, quench and vibrations of the glass with PET-MAD, 6 runs (106 atoms): 2,330 to 3,290 s each on 4 vCPUs (AMD EPYC).", "r²SCAN relaxation of the glass in our DFT code, 6 runs (106 atoms): 191 to 702 s each on 16 vCPUs (AMD EPYC, Intel Xeon).", "levels of the glass in our DFT code, once with HSE06 and twice with dielectric-dependent PBE0, 6 runs (106 atoms): 245 to 395 s each on 16 vCPUs (AMD EPYC).", "melt and quench of the film with PET-MAD, 16 runs (130 atoms): 1,498 to 1,637 s each on 4 vCPUs (AMD EPYC).", "relaxation of the sheet on the film with PET-MAD and D3, 16 runs (166 atoms): 417 to 901 s each on 4 vCPUs (AMD EPYC).", "r²SCAN+rVV10 relaxation of the stack in our DFT code, 16 runs (166 atoms): 62 to 197 s each on 16 vCPUs (AMD EPYC, Intel Xeon)."]}